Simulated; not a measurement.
{"formula": "RbAlTi2O6", "space_group": "C2/c", "property": "electric field gradients and quadrupole couplings", "method": {"name": "r²SCAN", "program": "dft", "known_error": "In our tests on 74 crystals, 83 quadrupole couplings of various elements lay typically 10% from the measured ones, and within 25% four times in five, though small ones can be far off."}, "notes": ["The gradients are for atoms at rest. Vzz is the tensor's principal value of largest size. A coupling is the size of eQVzz/h, for the isotope's tabulated quadrupole moment Q (Stone, IAEA, INDC(NDS)-0833, 2021). A site's number counts its element's sites in the structure's order.", "The remaining notes are on the crystal's structure and ground state.", "In a wide-gap oxide of Ti, V, Nb, Ta, Mo or W, the gap in r²SCAN is typically 0 to 15% below the measured edge of absorption, by our tests."], "caution": "Some of these results are doubtful; see the notes after them.", "structure": {"cell": {"a": 9.03, "b": 11.839, "c": 6.163, "beta": 111.06}, "sites": [["Rb", "4e", 0, 0.1015, 0.25], ["Al", "4e", 0, 0.7917, 0.25], ["Ti", "8f", 0.1408, 0.419, 0.1451], ["O", "8f", 0.06, 0.2885, 0.0047], ["O", "8f", 0.1244, 0.4659, 0.4362], ["O", "8f", 0.1503, 0.1135, 0.7468]], "relaxed_in": "r²SCAN", "starting_structure": "a calculated one from the Alexandria database"}, "values": {"sites": {"Rb": {"Vzz_1e21_V_per_m2": 6.13, "asymmetry": 0.59, "isotope": "87Rb", "quadrupole_coupling_size_MHz": 19.8, "highest_NQR_line_MHz": 10.4}, "Al": {"Vzz_1e21_V_per_m2": 0.87, "asymmetry": 0.38, "Vzz_axis": "along a", "isotope": "27Al", "quadrupole_coupling_size_MHz": 3.07, "highest_NQR_line_MHz": 0.897}, "Ti": {"Vzz_1e21_V_per_m2": 2.66, "asymmetry": 0.83, "isotope": "49Ti", "quadrupole_coupling_size_MHz": 15.9, "highest_NQR_line_MHz": 3.16}, "O1": {"Vzz_1e21_V_per_m2": 3.06, "asymmetry": 0.85, "isotope": "17O", "quadrupole_coupling_size_MHz": 1.9, "highest_NQR_line_MHz": 0.514}, "O2": {"Vzz_1e21_V_per_m2": 2.52, "asymmetry": 0.97, "isotope": "17O", "quadrupole_coupling_size_MHz": 1.56, "highest_NQR_line_MHz": 0.415}, "O3": {"Vzz_1e21_V_per_m2": 2.24, "asymmetry": 0.65, "isotope": "17O", "quadrupole_coupling_size_MHz": 1.39, "highest_NQR_line_MHz": 0.389}}}, "ground_state": {"method": "r²SCAN", "program": "dft", "energy_above_hull_meV_per_atom": 65, "magnetic_order": "none"}, "notes_on_the_results": {"notes": ["By Löwdin's projections, Al's p orbital along the axis of Vzz holds 0.39 electrons, and the two across it 0.43 each on average. These counts move charge from anions to cations, so they compare only between sites with like neighbours, and to about 0.03 electron. In our tests an imbalance of under 0.2 electron followed the gradient poorly.", "Where the asymmetry is near 1, Vzz's sign and axis say little."]}, "run_times": {"this_property": ["r²SCAN single point with electric field gradients (20 atoms, 150 k-points): 6 s on 16 vCPUs (AMD EPYC).", "r²SCAN single point (20 atoms, 150 k-points): 19 s on 16 vCPUs (Intel Xeon).", "Together these used 6.7 vCPU-minutes."]}}